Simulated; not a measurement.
{"formula": "NaOsO3", "space_group": "Pnma", "property": "electronic permittivity and Born charges", "method": {"name": "HSE06 perturbation theory, with the ions held, on the structure from r²SCAN, in its magnetic order", "program": "dft", "known_error": "In our tests of HSE06 on 15 magnetic insulators, beside four in which it gave no value or didn't finish, the electronic permittivity was typically 6% from the measured one, and no crystal's mean error was much over 10%, except in two compounds of Eu, whose values were 20 and 51% too high, but no tested crystal had a moment on a 4d or 5d metal."}, "notes": ["The indices and the reflectance, at normal incidence, hold well below the gap and above the vibrations, and the polarisability is by Clausius and Mossotti's relation. A single permittivity is a mean over directions, and the single index and the reflectance follow from the mean electronic permittivity. The principal indices are listed lowest first, and the birefringence is their spread.", "Tensors have x along a and y in the plane of a and b, and a Born tensor is that of the atom at its site's listed position, with a row for each direction of the field. An element's sites are numbered in the structure's order.", "The structure's stability wasn't tested in HSE06.", "The values leave out spin–orbit coupling.", "The remaining notes are on the crystal's structure and ground state.", "A real form can lie above another if it is made at high pressure or temperature. DFT can also misrank two forms, as r²SCAN puts rutile above anatase, and hcp Co above bcc.", "With spin–orbit coupling a gap in r²SCAN is usually too narrow, so it needn't be nearer the real one than the gap without.", "The magnetic orders were compared without spin–orbit coupling, which is strong on Os, and can change which is lowest.", "r²SCAN can choose the wrong magnetic order, or give one to a crystal that really has none."], "caution": "Some of these results are doubtful; see the notes after them.", "structure": {"cell": {"a": 5.376, "b": 7.562, "c": 5.314}, "sites": [["Na", "4c", 0.0387, 0.25, 0.491], ["Os", "4a", 0, 0, 0], ["O", "4c", 0.4869, 0.25, 0.5813], ["O", "8d", 0.2087, 0.5413, 0.7071]], "relaxed_in": "r²SCAN", "starting_structure": "a calculated one from the Materials Project"}, "values": {"electronic_permittivity": 9.2, "refractive_index": 3.03, "principal_refractive_indices": [3.012, 3.024, 3.063], "birefringence": 0.051, "reflectance_below_the_gap": 0.254, "electronic_polarisability_Å3_per_formula_unit": 9.44, "electronic_permittivity_tensor": [[9.38, 0, 0], [0, 9.15, 0], [0, 0, 9.07]], "born_charges_e": [{"site": "Na", "mean": 1.09, "tensor": [[1.09, 0, 0.1], [0, 1.1, 0], [0.04, 0, 1.07]]}, {"site": "Os", "mean": 8.69, "tensor": [[8.82, 0.02, -0.96], [-0.21, 8.72, -1.3], [0.99, 1.31, 8.51]]}, {"site": "O1", "mean": -3.26, "tensor": [[-1.3, 0, -0.11], [0, -6.94, 0], [0.13, 0, -1.55]]}, {"site": "O2", "mean": -3.26, "tensor": [[-4.31, 0.05, 2.76], [0.03, -1.44, 0.12], [2.71, 0.1, -4.02]]}]}, "ground_state": {"method": "r²SCAN", "program": "dft", "energy_above_hull_meV_per_atom": 7, "magnetic_order": "antiferromagnetic"}, "notes_on_the_results": {"notes": ["Where the gap without exact exchange is narrow or closed, as it is here, HSE06's electronic permittivity can be far off.", "The remaining notes are on the crystal's structure and ground state.", "The crystal lies 7 meV per atom above another structure of this formula, one from our own calculations in space group P2_1/m.", "Without a U, the gap in r²SCAN of a compound with moments on an open d shell can be several times too narrow."]}, "run_times": {"this_property": ["HSE06 single point (20 atoms, 36 k-points, spin-polarised): 37 s on 16 vCPUs (AMD EPYC).", "HSE06 DFPT permittivity and Born charges with their ground state (20 atoms, 36 k-points, further k-points of its own for the field's response, spin-polarised): 12 min on 32 vCPUs (AMD EPYC).", "Together these used 6.6 vCPU-hours."]}}